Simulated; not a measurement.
{"formula": "SrPt5", "space_group": "P6/mmm", "property": "relaxed structure and formation energy", "method": {"name": "r²SCAN", "program": "our DFT code", "known_error": "On alloys and other crystals with few anions or none in our tests, it missed measured formation enthalpies by 0.05 eV per atom and volumes by 1.5% on average."}, "notes": ["A learned potential took the relaxation's first steps, and DFT finished it. No distortion of lower symmetry was looked for, except any that an order of spins or orbitals brings, so the crystal may be unstable against one.", "The values with spin–orbit coupling rest on a further run, with no atom moved. All the others leave it out. In our tests on six compounds, our DFT code and VASP differed by 0.01 eV per atom on average in the coupling's effect on the formation energy.", "The hull is built from a list of measured and predicted phases of these elements, in the same method. Most of those were relaxed by a learned potential and then loosely by DFT, which in a few left the potential's cell as it was.", "In our tests the cohesive energies of 22 transition metals missed by 0.4 eV per atom on average, and a compound carries its elements' errors in proportion.", "The states at the Fermi level are averaged over about 0.1 eV.", "A label such as Pt1 counts that element's sites, in the structure's order.", "The formation energy is relative to fcc Sr (ferromagnetic in r²SCAN, unlike the real metal; the moments lower it by about 8 meV per atom) and fcc Pt.", "Our list of phases has no other structure of this formula, so none was compared."], "values": {"formation_energy_eV_per_atom": -0.601, "energy_above_hull_meV_per_atom": 0, "cohesive_energy_eV_per_atom": 5.63, "band_gap_eV": 0.0, "states_at_fermi_level_per_eV_per_atom": 0.5, "unenhanced_sommerfeld_coefficient_mJ_per_K2_per_mol_of_atoms": 1.18, "density_g_per_cm3": 15.75, "volume_Å3_per_atom": 18.69, "magnetic_order": "none", "formation_energy_with_spin_orbit_eV_per_atom": -0.573, "band_gap_with_spin_orbit_eV": 0.0, "states_at_fermi_level_with_spin_orbit_per_eV_per_atom": 0.5, "dimensions_of_bonding": 3, "is_polar": false, "nearest_neighbours_Å": {"Pt–Pt": 2.69, "Sr–Pt": 3.15}, "neighbours": {"Sr": "18 Pt (6 at 3.15 and 12 at 3.49 Å)", "Pt1": "9 Pt (6 at 2.69 and 3 at 3.15 Å) and 3 Sr at 3.15 Å", "Pt2": "8 Pt (4 at 2.69 and 4 at 2.73 Å) and 4 Sr at 3.49 Å [icosahedron]"}, "lowest_mixture_of_other_formulas": [{"formula": "Sr5Pt19", "space_group": "R-3m", "share_of_atoms": 0.8, "formation_energy_eV_per_atom": -0.693, "structure_is_by_analogy": true}, {"formula": "Pt", "share_of_atoms": 0.2}], "energy_above_that_mixture_meV_per_atom": -47}, "measured": ["Measured at an unlisted temperature: a = 5.397 Å and c = 4.364 Å (Heumann and Kniepmeyer, Zeitschrift für anorganische und allgemeine Chemie 290, 191, 1957; COD 1523823). The relaxed volume is 1.9% larger.", "Measured: density 16.14 g/cm³ (Cu5Ca type).", "Measured: volume 18.35 Å³/atom (diffraction)."], "structure": {"cell": {"a": 5.453, "c": 4.354}, "sites": [["Sr", "1a", 0, 0, 0], ["Pt", "2c", "1/3", "2/3", 0], ["Pt", "3g", 0.5, 0, 0.5]], "relaxed_in": "r²SCAN", "before_relaxation": {"source": "a measured one from the Crystallography Open Database", "space_group": "P6/mmm", "cell": {"a": 5.397, "c": 4.364}, "sites": [["Sr", "1a", 0, 0, 0], ["Pt", "2c", "1/3", "2/3", 0], ["Pt", "3g", 0.5, 0, 0.5]]}}, "notes_on_the_results": {"notes": ["The relaxed crystal is itself among the listed phases, one from the Materials Project, and the Materials Project or the COD lists a sample in its space group.", "No lower state came from starting with parallel or opposed spins."]}, "run_times": {"relaxation_and_ground_state": ["Our DFT code, r²SCAN single point, 11 runs: from 8 s (6 atoms, 972 k-points) to 97 s (6 atoms, 392 k-points, spin-polarised, light settings) on 4 vCPUs, summing to 5.4 min.", "Our DFT code, r²SCAN relaxation (6 atoms, 441 k-points, 4 steps): 38 s on 4 vCPUs (Intel Xeon).", "Our DFT code, r²SCAN single point with band energies (6 atoms, 441 k-points, bands at 166 k-points): 28 s on 4 vCPUs (Intel Xeon).", "Our DFT code, r²SCAN single point with density of states (6 atoms, 189 k-points, 1,512-point k-mesh for the density of states): 19 s on 4 vCPUs (Intel Xeon).", "Our DFT code, r²SCAN+SOC single point with density of states (6 atoms, 189 k-points, 1,512-point k-mesh for the density of states): 23 s on 16 vCPUs (AMD EPYC).", "Together these used 33 vCPU-minutes."]}}